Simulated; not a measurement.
{"formula": "YMn2Ge2", "space_group": "I4/mmm", "property": "electric field gradients and quadrupole couplings", "method": {"name": "r²SCAN", "program": "dft", "known_error": "In our tests on 74 crystals, none a known magnet or with a U, 83 quadrupole couplings lay typically 10% from the measured ones, but small ones can be far off, and in four salts with nearly degenerate d orbitals Fe's Mössbauer splittings were mostly 1.6 to 3 times too large."}, "notes": ["The gradients are for atoms at rest. Vzz is the tensor's principal value of largest size. A coupling is the size of eQVzz/h, for the isotope's tabulated quadrupole moment Q (Stone, IAEA, INDC(NDS)-0833, 2021).", "The remaining notes are on the crystal's structure and ground state.", "r²SCAN can give a metal moments that are too large, or that the real one lacks, and can choose the wrong order.", "r²SCAN's large moments on Mn made several metals' volumes over 5% too large in our tests."], "caution": "Some of these results are doubtful; see the notes after them.", "values": {"sites": {"Y": {"Vzz_1e21_V_per_m2": -1.5, "asymmetry": 0.0}, "Mn": {"Vzz_1e21_V_per_m2": -0.18, "asymmetry": 0.67, "Vzz_axis": "at right angles to c", "isotope": "55Mn", "quadrupole_coupling_size_MHz": 1.47, "highest_NQR_line_MHz": 0.411}, "Ge": {"Vzz_1e21_V_per_m2": 9.17, "asymmetry": 0.0, "isotope": "73Ge", "quadrupole_coupling_size_MHz": 43.4, "highest_NQR_line_MHz": 7.24}}}, "structure": {"cell": {"a": 4.079, "c": 10.883}, "sites": [["Y", "2a", 0, 0, 0], ["Mn", "4d", 0, 0.5, 0.25], ["Ge", "4e", 0, 0, 0.3843]], "relaxed_in": "r²SCAN", "starting_structure": "a calculated one from the Materials Project"}, "ground_state": {"method": "r²SCAN", "program": "dft", "energy_above_hull_meV_per_atom": 0, "magnetic_order": "antiferromagnetic"}, "notes_on_the_results": {"notes": ["By Löwdin's projections, Mn's d orbitals hold 5.64 electrons, and dxy + dx²−y² − (dxz + dyz)/2 − dz² is +0.03, with z along the axis of Vzz. These counts move charge from anions to cations, so they compare only between sites with like neighbours, and to about 0.03 electron. A positive imbalance makes Vzz more positive, but uneven p orbitals, which aren't counted, often outweigh it.", "At Y and Ge, a coarser mesh of k-points may change the gradient by up to a quarter, or by 0.04 × 10²¹ V/m² where it is small.", "The gradients are those of the magnetic state, whose order, uneven filling of the orbitals or slight distortion can give a site a gradient or an asymmetry that the structure's symmetry forbids. Where it makes a site's atoms differ, the largest is given. Vzz runs from −1.50 to −1.23 at Y and from +8.60 to +9.17 at Ge. An NQR line leaves out the hyperfine field of that order, which would split it.", "The remaining notes are on the crystal's structure and ground state.", "In its magnetic order, a distortion shifts atoms by up to 0.03 Å, which is averaged out in the structure that is given."]}, "run_times": {"this_property": ["r²SCAN single point with electric field gradients, 2 runs (20 atoms, spin-polarised): 18 s (288 k-points) and 40 s (484 k-points) on 16 vCPUs (AMD EPYC).", "r²SCAN single point (20 atoms, 288 k-points, spin-polarised): 78 s on 16 vCPUs (AMD EPYC).", "Together these used 36 vCPU-minutes."]}}